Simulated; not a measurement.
{"formula": "C14H8ClCuN4", "space_group": "P2/c", "property": "electric field gradients and quadrupole couplings", "method": {"name": "r²SCAN+rVV10", "program": "dft", "known_error": "In our tests on 74 crystals, 83 quadrupole couplings of various elements lay typically 10% from the measured ones, and within 25% four times in five, though small ones can be far off."}, "notes": ["The gradients are for atoms at rest. Vzz is the tensor's principal value of largest size. A coupling is the size of eQVzz/h, for the isotope's tabulated quadrupole moment Q (Stone, IAEA, INDC(NDS)-0833, 2021). A site's number counts its element's sites in the structure's order.", "Our tests had no ²H, and no ¹⁴N in a molecule. Where water or a CH₃, NH₃ or NH₄ group turns, a measured coupling is an average, and can be far smaller.", "The remaining notes are on the crystal's structure and ground state.", "r²SCAN binds monovalent Cu in halides too weakly against divalent Cu and the metal, by 0.3 to 0.5 eV for each Cu atom in our tests against measurement. So it makes the real CuCl, CuBr and CuI unstable, and halides with less Cu too stable.", "r²SCAN+rVV10 puts Cu's and Ag's filled d levels too high, so such a compound's gap is typically 0.6 to 1.1 eV too narrow, and can close."], "caution": "Some of these results are doubtful; see the notes after them.", "structure": {"cell": {"a": 3.651, "b": 12.042, "c": 12.804, "beta": 93.16}, "sites": [["Cu", "2e", 0, 0.0066, 0.25], ["C", "4g", 0.0661, 0.2337, 0.198], ["C", "4g", 0.0776, 0.4379, 0.2006], ["C", "4g", 0.0795, 0.3737, 0.7015], ["C", "4g", 0.1484, 0.334, 0.1483], ["C", "4g", 0.2344, 0.131, 0.0571], ["C", "4g", 0.2889, 0.329, 0.0488], ["C", "4g", 0.3324, 0.2261, 0.0034], ["N", "4g", 0.1029, 0.1333, 0.1521], ["N", "4g", 0.1574, 0.4665, 0.6525], ["H", "4g", 0.1426, 0.2954, 0.6646], ["H", "4g", 0.2601, 0.0496, 0.022], ["H", "4g", 0.3571, 0.4049, 0.0088], ["H", "4g", 0.4339, 0.2167, 0.9259], ["Cl", "2f", 0.5, 0.8934, 0.25]], "relaxed_in": "r²SCAN+rVV10", "starting_structure": "a measured one from the Crystallography Open Database"}, "values": {"sites": {"Cu": {"Vzz_1e21_V_per_m2": 5.65, "asymmetry": 0.49, "Vzz_axis": "at 89° to its shortest bond (to N)", "isotope": "63Cu", "quadrupole_coupling_size_MHz": 30.1, "highest_NQR_line_MHz": 15.6}, "C1": {"Vzz_1e21_V_per_m2": 2.14, "asymmetry": 0.92}, "C2": {"Vzz_1e21_V_per_m2": 2.4, "asymmetry": 0.53}, "C3": {"Vzz_1e21_V_per_m2": 3.28, "asymmetry": 0.52}, "C4": {"Vzz_1e21_V_per_m2": 2.57, "asymmetry": 0.28}, "C5": {"Vzz_1e21_V_per_m2": 2.96, "asymmetry": 0.73}, "C6": {"Vzz_1e21_V_per_m2": 3.75, "asymmetry": 0.17}, "C7": {"Vzz_1e21_V_per_m2": 3.18, "asymmetry": 0.1}, "N1": {"Vzz_1e21_V_per_m2": -7.21, "asymmetry": 0.13, "isotope": "14N", "quadrupole_coupling_size_MHz": 3.56, "highest_NQR_line_MHz": 2.78}, "N2": {"Vzz_1e21_V_per_m2": -10.3, "asymmetry": 0.42, "isotope": "14N", "quadrupole_coupling_size_MHz": 5.1, "highest_NQR_line_MHz": 4.36}, "H1": {"Vzz_1e21_V_per_m2": 2.79, "asymmetry": 0.06, "isotope": "2H", "quadrupole_coupling_size_MHz": 0.192, "highest_NQR_line_MHz": 0.147}, "H2": {"Vzz_1e21_V_per_m2": 2.83, "asymmetry": 0.06, "isotope": "2H", "quadrupole_coupling_size_MHz": 0.195, "highest_NQR_line_MHz": 0.15}, "H3": {"Vzz_1e21_V_per_m2": 2.82, "asymmetry": 0.03, "isotope": "2H", "quadrupole_coupling_size_MHz": 0.195, "highest_NQR_line_MHz": 0.148}, "H4": {"Vzz_1e21_V_per_m2": 2.79, "asymmetry": 0.05, "isotope": "2H", "quadrupole_coupling_size_MHz": 0.193, "highest_NQR_line_MHz": 0.147}, "Cl": {"Vzz_1e21_V_per_m2": -6.78, "asymmetry": 0.94, "isotope": "35Cl", "quadrupole_coupling_size_MHz": 13.4, "highest_NQR_line_MHz": 7.63}}}, "ground_state": {"method": "r²SCAN+rVV10", "program": "dft", "energy_above_hull_meV_per_atom": 221, "magnetic_order": "none"}, "notes_on_the_results": {"notes": ["By Löwdin's projections, Cu's d orbitals hold 9.74 electrons, and dxy + dx²−y² − (dxz + dyz)/2 − dz² is +0.03, with z along the axis of Vzz. These counts move charge from anions to cations, so they compare only between sites with like neighbours, and to about 0.03 electron. A positive imbalance makes Vzz more positive, but uneven p orbitals, which aren't counted, often outweigh it.", "Where the asymmetry is near 1, Vzz's sign and axis say little.", "The remaining notes are on the crystal's structure and ground state.", "Its volume ends 5% smaller than in the measured structure from which it began. The calculation leaves out thermal and zero-point expansion."]}, "run_times": {"this_property": ["r²SCAN+rVV10 single point with electric field gradients (56 atoms, 90 k-points): 30 s on 16 vCPUs (AMD EPYC).", "r²SCAN+rVV10 single point (56 atoms, 90 k-points): 52 s on 16 vCPUs (AMD EPYC).", "Together these used 22 vCPU-minutes."]}}